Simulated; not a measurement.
{"formula": "PdS2O5", "space_group": "Cmcm", "property": "refractive index and optical absorption", "method": {"name": "r²SCAN+rVV10 by independent particles, moved to HSE06's gap, without excitons, local fields, phonons or spin–orbit coupling", "program": "dft", "known_error": "In our tests on 54 crystals with direct gaps over 1.2 eV, it missed the refractive index measured below the gap by 3% on average, while Abbe numbers were about a quarter too high, and absorption near the edge was often only half the measured."}, "notes": ["The onsets share the error of HSE06's gap. We have no test on such crystals, and in our tests on nine compounds of Pd, Pt or Ir without moments, none an oxide, fluoride or chloride, HSE06 missed the measured gap by 0.3 eV on average, either way.", "Coordinates of k are in the reciprocal axes of the conventional cell."], "caution": "Some of these results are doubtful; see the notes after them.", "values": {"refractive_index_at_long_wavelengths": 1.96, "electronic_permittivity": 3.84, "refractive_index_at_589_nm": 2.02, "refractive_index_at_589_nm_by_polarisation": {"along a": 1.94, "along b": 2.08, "along c": 2.05}, "birefringence_at_long_wavelengths": 0.111, "birefringence_at_589_nm": 0.138, "abbe_number": null, "onset_of_direct_absorption_at_1_per_μm_eV": 3.94, "onset_above_band_gap_eV": 1.45, "onset_of_direct_absorption_at_10_per_μm_eV": 4.1, "direct_absorption_at_589_nm_per_μm": 0, "efficiency_of_an_ideal_solar_cell_0.5_μm_thick_by_direct_absorption_percent": 2.5}, "structure": {"cell": {"a": 11.505, "b": 6.302, "c": 6.26}, "sites": [["Pd", "4a", 0, 0, 0], ["S", "8g", 0.1302, 0.3534, 0.25], ["O", "4c", 0, 0.4749, 0.25], ["O", "16h", 0.1263, 0.2174, 0.0525]], "relaxed_in": "r²SCAN+rVV10", "starting_structure": "a guess, made by putting other elements into another crystal's structure, and relaxing or resizing it with learned potentials"}, "ground_state": {"method": "r²SCAN+rVV10", "program": "dft", "energy_above_hull_meV_per_atom": 93, "magnetic_order": "none"}, "notes_on_the_results": {"notes": ["Every transition is moved up by 1.62 eV, which makes the least direct gap 2.51 eV, as in HSE06. That is also its band gap, to within 0.02 eV.", "The transition across r²SCAN+rVV10's least direct gap, at a point near k = (0, 0.47, 0), is forbidden or nearly so: its Kane energy 2|p|²/m is under 0.01 eV. The first transition at that point whose mean Kane energy is 1 eV or more lies 2.82 eV higher.", "Direct absorption that is under 1 per μm, but can still matter in a thick piece, begins at the least direct gap of 2.51 eV.", "Some polarisation reaches 1 per μm at 3.58 eV, and each has done so by 3.95 eV. But they don't all reach it at once until 4.13 eV. By axis, it is first reached at 3.93 eV along a, 3.58 eV along b and 3.94 eV along c.", "Up to 10 eV, the mean ε₂, smoothed by 0.1 eV, has 5 peaks, of which the lowest in energy and the most prominent are 2.4 at 4.2 eV, 6.0 at 5.2 eV, 4.9 at 6.3 eV and 2.2 at 7.9 eV.", "The mean index rises by 0.0570 from 656 to 486 nm, for an Abbe number of 18.0, which doesn't count, since the crystal absorbs at or near those wavelengths.", "Sunlight (AM1.5G) offers 6.3 mA/cm² above the band gap of 2.50 eV, of which a film 500 nm thick on a mirror, with no reflection at its front, absorbs 1.3. With only the radiative loss of a perfect absorber with that gap, a film's efficiency would be 2.5%. That is as uncertain as the absorption near the edge.", "The shift exceeds the gap that it corrects, so the strength of the absorption near the edge is uncertain. Local fields would lower the index and the absorption most for light polarised perpendicular to its chains.", "The remaining notes are on the crystal's structure and ground state.", "The crystal's relaxation moved far from the starting structure.", "The crystal's relaxation began in space group C2/c with 16 atoms in the primitive cell, and ended within 0.03 Å of the higher symmetry of space group Cmcm.", "In our tests on compounds of Rh, Ir, Pd, Pt or Au with oxygen or a halogen, so narrow a gap in r²SCAN+rVV10 was typically 45 to 65% narrower than HSE06's, which may itself be too wide."]}, "run_times": {"this_property": ["HSE06 single point with band energies (16 atoms, 90 k-points, bands at 5 k-points): 26 s on 16 vCPUs (AMD EPYC).", "r²SCAN+rVV10 single point with independent-particle optics (16 atoms, 128 k-points, 64-point k-mesh for the optics, 119 bands, k·p interpolation between the k-points): 82 s on 4 vCPUs (AMD EPYC).", "r²SCAN+rVV10 single point with independent-particle optics (16 atoms, 128 k-points, 1 k-point for the optics, 31 empty bands): 28 s on 4 vCPUs (AMD EPYC).", "Together these used 14 vCPU-minutes."]}}